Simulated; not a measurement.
{"formula": "Ca2AlNbO6", "space_group": "C2/m", "property": "orbital make-up of the electronic states", "method": {"name": "r²SCAN, with Löwdin's projections of the states", "program": "our DFT code", "known_error": "In our tests on 61 crystals, our DFT code and VASP agreed within 0.05 eV on a centre and 1 point on a share nine times in ten, but another choice of orbitals often changes a share by 10 to 60% of itself, and typically moves a centre by 0.1 eV, or by 0.3 for an early metal's d and 0.7 for a metal's p."}, "notes": ["Our DFT code projects the states on free atoms' orbitals, made orthogonal by Löwdin's method, and our own script averages over energy, so counts and shares are approximate.", "A shell's centre is the mean energy of the middle 80% of its filled states, over all its element's atoms, and its marks are the means around their 10% and 90% points. Its count includes its share of the bonds, so a formally empty shell has one too.", "What a shell has below the lowest energy that is counted, as in the 2s bands of N, O and F, is left out, so its count can be short.", "Energies are from the valence-band top, and states are counted down to −12 eV. A shell may have gaps between its marks, so its centre is a mean and needn't be a level. Weight in a distant band can pull a mark far out, and the centre too.", "The shares of the highest filled and the lowest empty state are means over any states that are degenerate with them. Those within 0.3 eV can differ, since a flatter band nearby can outweigh that state.", "The rest of the states lies in shells that aren't named, such as most elements' outer s, or in no orbital, as between the atoms. Most metals' empty p shells aren't projected on, so their neighbours' counts and shares take in part of that weight.", "The empty d shell of Ca is projected on for the shares, and not for the counts.", "The d shell of Ca is wide enough to take in part of the neighbours' states, so its weight in the filled states can be too high.", "The remaining notes are on the crystal's structure and ground state.", "In a wide-gap oxide of Ti, V, Nb, Ta, Mo or W, the gap in r²SCAN is typically 0 to 15% below the measured edge of absorption, by our tests."], "structure": {"cell": {"a": 9.301, "b": 5.403, "c": 5.41, "beta": 125.28}, "sites": [["Ca", "4i", 0.2513, 0, 0.7619], ["Al", "2a", 0, 0, 0], ["Nb", "2d", 0, 0.5, 0.5], ["O", "4i", 0.2454, 0, 0.3243], ["O", "8j", 0.0422, 0.2452, 0.7977]], "relaxed_in": "r²SCAN", "starting_structure": "a calculated one from the Alexandria database"}, "values": {"filled_shells": {"Al 3p": {"electrons_per_atom": 0.7, "centre_eV": -3.94, "lower_mark_eV": -4.9, "upper_mark_eV": -2.0}, "Nb 4d": {"electrons_per_atom": 2.6, "centre_eV": -3.77, "lower_mark_eV": -5.1, "upper_mark_eV": -2.1}, "O 2p": {"electrons_per_atom": 5.1, "centre_eV": -2.21, "lower_mark_eV": -4.6, "upper_mark_eV": -0.5}}, "shares_within_0.3_eV_of_the_valence_band_top_percent": {"O 2p": 95, "Ca 3d": 3, "the rest": 1}, "shares_within_0.3_eV_of_the_conduction_band_bottom_percent": {"Nb 4d": 68, "O 2p": 19, "Ca 3d": 6, "the rest": 6}, "shares_of_the_highest_filled_state_percent": {"O 2p": 96, "Ca 3d": 3, "the rest": 1}, "shares_of_the_lowest_empty_state_percent": {"Nb 4d": 64, "O 2p": 21, "Ca 3d": 8, "the rest": 7}}, "ground_state": {"method": "r²SCAN", "program": "our DFT code", "energy_above_hull_meV_per_atom": 9, "magnetic_order": "none"}, "notes_on_the_results": {"notes": ["The remaining notes are on the crystal's structure and ground state.", "The crystal lies 9 meV per atom above another structure of this formula, one from Alexandria in space group P2_1/c."]}, "run_times": {"this_property": ["Our DFT code, r²SCAN single point with density of states, 2 runs (10 atoms, 7×7×7 k-mesh, 15×15×15 k-mesh for the density of states): 21 to 30 s each on 16 vCPUs (AMD EPYC).", "Of these, the runs added for the analysis of the shells (methods run: r²SCAN) used 5.6 vCPU-minutes.", "Of these, the runs added for the analysis of the band edges (methods run: r²SCAN) used 8.0 vCPU-minutes.", "A calculation may also rest on runs that weren't added for it."]}}